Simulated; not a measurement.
{"material": "amorphous Zr₀.₈Nb₀.₂O₂.₁ on 4H-SiC", "family": "amorphous insulators on GaN and silicon carbide", "design": {"channel": "4H-SiC", "host": "Zr", "guest": "Nb", "share": 0.2, "nitrogen": 0}, "what": "one periodic stack of amorphous Zr₀.₈Nb₀.₂O₂.₁ and 4H-SiC(0001), with two interfaces", "formula": "Nb6Zr24C120H24O75Si120", "method": "Quenched from the melt with the learned potential PET-MAD, and partly relaxed in r²SCAN with the channel's inner planes held. The barriers use this stack's line-up, HSE06 edges for the channel, and dielectric-dependent PBE0 edges for the vibrating glass. The channel is two mirrored halves, whose backs are capped with hydrogen and face each other across a gap.", "check_against_measurements": {"summary": "Barriers for holes were compared with 18 photoemission values from three groups, mostly of simple oxides on GaN. A change of insulator within one group's values was 0.63 eV off, against 1.03 eV for predicting no change, but among the metal oxides alone it was hardly better than predicting no change. Barriers for electrons failed the same check (1.6 eV off, no better than no change), and oxynitrides, the interface's own dipole and the other properties are unchecked.", "properties": {"barrier for holes": {"bar": "missed, with an error in a change of 0.63 eV, where 0.5 was allowed and predicting no change gives 1.03", "least_change_taken_as_resolved": "0.65 eV"}}, "failed": {"barrier for electrons": "an error in a change of 1.63 eV, against a bar of 0.50 and 1.60 for predicting no change"}}, "known_limit": "Against 12 measured cases on GaN and SiC, ten of this method's conduction edges were within about 0.8 eV, as often high as low. MgO's was about 3 eV too low, and that of an oxide of Al and Ti 1.5 eV too high. So a change in the barrier for electrons between insulators was no better than predicting none.", "caveats": ["By our own rule, a cell is partly crystallised if its cations' strongest Bragg peak is over half a perfect crystal's. Glassy ones have 0.15 to 0.4 of it, and some lie between.", "The hybrid's gaps of these glasses can miss those of real films by about 2 eV either way. Silica's is 9.9 eV against a measured 8.9 (Afanas'ev and Stesmans, 2000), and MgO's barriers on GaN are 2.3 eV for holes and 0.1 for electrons, against a measured 1.2 and 2.8 (Supardan and colleagues, 2019)."], "quench_ps": 14.1, "partly_crystallised": false, "strongest_bragg_peak_of_the_cations": 0.324, "barriers_ev": {"electrons": 0.199, "holes": 1.937}, "r2scan_gap_at_one_k_point_ev": 1.916, "largest_force_left_ev_angstrom": 0.047, "structure_from_learned_potential": {"lattice_angstrom": [[9.228, 5.328, 0.0], [-9.228, 5.328, 0.0], [0.0, 0.0, 43.203]], "sites_fractional": [["Si", 0.0038, 0.5064, 0.6338], ["Si", 0.1711, 0.8344, 0.6347], ["Si", 0.9982, 0.9991, 0.6352], ["Si", 0.165, 0.3337, 0.6343], ["Si", 0.3368, 0.6769, 0.635], ["Si", 0.3376, 0.1683, 0.6357], ["Si", 0.4947, 0.5004, 0.6354], ["Si", 0.6668, 0.837, 0.6343], ["Si", 0.507, 0.0062, 0.6329], ["Si", 0.668, 0.3346, 0.6331], ["Si", 0.8346, 0.6679, 0.6344], ["Si", 0.8373, 0.1725, 0.6326], ["C", 0.1693, 0.6696, 0.6189], ["C", 0.3367, 0.003, 0.6201], ["C", 0.1677, 0.1662, 0.6213], ["C", 0.3313, 0.5035, 0.6206], ["C", 0.5034, 0.8377, 0.6191], ["C", 0.5003, 0.3363, 0.6202], ["C", 0.6659, 0.6675, 0.6214], ["C", 0.8346, 0.0018, 0.6197], ["C", 0.6709, 0.1714, 0.6182], ["C", 0.8345, 0.5026, 0.6197], ["C", 0.0014, 0.8349, 0.6207], ["C", 0.0032, 0.3387, 0.6192], ["Si", 0.1673, 0.667, 0.5759], ["Si", 0.3337, 0.0005, 0.5763], ["Si", 0.1668, 0.1662, 0.5767], ["Si", 0.3326, 0.5006, 0.5765], ["Si", 0.5003, 0.8339, 0.5758], ["Si", 0.4996, 0.3338, 0.5763], ["Si", 0.6662, 0.6665, 0.5766], ["Si", 0.8334, 1.0, 0.576], ["Si", 0.6673, 0.1674, 0.5753], ["Si", 0.8336, 0.5006, 0.576], ["Si", 0.0002, 0.8337, 0.5765], ["Si", 0.001, 0.3347, 0.5758], ["C", 0.1667, 0.5, 0.5616], ["C", 0.3333, 0.8333, 0.5616], ["C", 0.1667, 1.0, 0.5616], ["C", 0.3333, 0.3333, 0.5616], ["C", 0.5, 0.6667, 0.5616], ["C", 0.5, 0.1667, 0.5616], ["C", 0.6667, 0.5, 0.5616], ["C", 0.8333, 0.8333, 0.5616], ["C", 0.6667, 1.0, 0.5616], ["C", 0.8333, 0.3333, 0.5616], ["C", 0.0, 0.6667, 0.5616], ["C", 0.0, 0.1667, 0.5616], ["Si", 0.1667, 0.5, 0.5178], ["Si", 0.3333, 0.8333, 0.5178], ["Si", 0.1667, 1.0, 0.5178], ["Si", 0.3333, 0.3333, 0.5178], ["Si", 0.5, 0.6667, 0.5178], ["Si", 0.5, 0.1667, 0.5178], ["Si", 0.6667, 0.5, 0.5178], ["Si", 0.8333, 0.8333, 0.5178], ["Si", 0.6667, 1.0, 0.5178], ["Si", 0.8333, 0.3333, 0.5178], ["Si", 0.0, 0.6667, 0.5178], ["Si", 0.0, 0.1667, 0.5178], ["C", 0.1667, 0.6667, 0.5032], ["C", 0.3333, 0.0, 0.5032], ["C", 0.1667, 0.1667, 0.5032], ["C", 0.3333, 0.5, 0.5032], ["C", 0.5, 0.8333, 0.5032], ["C", 0.5, 0.3333, 0.5032], ["C", 0.6667, 0.6667, 0.5032], ["C", 0.8333, 0.0, 0.5032], ["C", 0.6667, 0.1667, 0.5032], ["C", 0.8333, 0.5, 0.5032], ["C", 0.0, 0.8333, 0.5032], ["C", 0.0, 0.3333, 0.5032], ["Si", 0.1667, 0.6667, 0.4595], ["Si", 0.3333, 0.0, 0.4595], ["Si", 0.1667, 0.1667, 0.4595], ["Si", 0.3333, 0.5, 0.4595], ["Si", 0.5, 0.8333, 0.4595], ["Si", 0.5, 0.3333, 0.4595], ["Si", 0.6667, 0.6667, 0.4595], ["Si", 0.8333, 0.0, 0.4595], ["Si", 0.6667, 0.1667, 0.4595], ["Si", 0.8333, 0.5, 0.4595], ["Si", 0.0, 0.8333, 0.4595], ["Si", 0.0, 0.3333, 0.4595], ["C", 1.0, 0.5, 0.445], ["C", 0.1667, 0.8333, 0.445], ["C", 0.0, 0.0, 0.445], ["C", 0.1667, 0.3333, 0.445], ["C", 0.3333, 0.6667, 0.445], ["C", 0.3333, 0.1667, 0.445], ["C", 0.5, 0.5, 0.445], ["C", 0.6667, 0.8333, 0.445], ["C", 0.5, 1.0, 0.445], ["C", 0.6667, 0.3333, 0.445], ["C", 0.8333, 0.6667, 0.445], ["C", 0.8333, 0.1667, 0.445], ["Si", 1.0, 0.5, 0.4012], ["Si", 0.1667, 0.8333, 0.4012], ["Si", 0.0, 0.0, 0.4012], ["Si", 0.1667, 0.3333, 0.4012], ["Si", 0.3333, 0.6667, 0.4012], ["Si", 0.3333, 0.1667, 0.4012], ["Si", 0.5, 0.5, 0.4012], ["Si", 0.6667, 0.8333, 0.4012], ["Si", 0.5, 1.0, 0.4012], ["Si", 0.6667, 0.3333, 0.4012], ["Si", 0.8333, 0.6667, 0.4012], ["Si", 0.8333, 0.1667, 0.4012], ["C", 0.1667, 0.6667, 0.3866], ["C", 0.3333, 0.0, 0.3866], ["C", 0.1667, 0.1667, 0.3866], ["C", 0.3333, 0.5, 0.3866], ["C", 0.5, 0.8333, 0.3866], ["C", 0.5, 0.3333, 0.3866], ["C", 0.6667, 0.6667, 0.3866], ["C", 0.8333, 0.0, 0.3866], ["C", 0.6667, 0.1667, 0.3866], ["C", 0.8333, 0.5, 0.3866], ["C", 0.0, 0.8333, 0.3866], ["C", 0.0, 0.3333, 0.3866], ["H", 0.1667, 0.6667, 0.3618], ["H", 0.3333, 0.0, 0.3618], ["H", 0.1667, 0.1667, 0.3618], ["H", 0.3333, 0.5, 0.3618], ["H", 0.5, 0.8333, 0.3618], ["H", 0.5, 0.3333, 0.3618], ["H", 0.6667, 0.6667, 0.3618], ["H", 0.8333, 0.0, 0.3618], ["H", 0.6667, 0.1667, 0.3618], ["H", 0.8333, 0.5, 0.3618], ["H", 0.0, 0.8333, 0.3618], ["H", 0.0, 0.3333, 0.3618], ["Si", 0.9968, 0.5024, 0.9989], ["Si", 0.1632, 0.8337, 0.9988], ["Si", 0.9992, 0.0064, 0.0002], ["Si", 0.1688, 0.339, 0.0012], ["Si", 0.3316, 0.6696, 0.9991], ["Si", 0.333, 0.171, 0.9996], ["Si", 0.4975, 0.5028, 0.9991], ["Si", 0.6643, 0.8327, 0.9994], ["Si", 0.5005, 0.0031, 0.9972], ["Si", 0.6638, 0.3362, 0.9993], ["Si", 0.8282, 0.6635, 0.9993], ["Si", 0.8329, 0.1694, 0.0001], ["C", 0.1645, 0.6683, 0.0139], ["C", 0.332, 0.0012, 0.0126], ["C", 0.1661, 0.1693, 0.0148], ["C", 0.3342, 0.5053, 0.0146], ["C", 0.4988, 0.8361, 0.0133], ["C", 0.4985, 0.3366, 0.0144], ["C", 0.6649, 0.6667, 0.0142], ["C", 0.8308, 0.0008, 0.0143], ["C", 0.6649, 0.1688, 0.0134], ["C", 0.8317, 0.5009, 0.0143], ["C", 0.9965, 0.835, 0.0131], ["C", 0.9995, 0.3372, 0.0144], ["Si", 0.1663, 0.6669, 0.0579], ["Si", 0.3333, 0.0, 0.0573], ["Si", 0.1666, 0.1669, 0.0584], ["Si", 0.3338, 0.5013, 0.0582], ["Si", 0.4997, 0.834, 0.0576], ["Si", 0.4998, 0.3341, 0.058], ["Si", 0.6663, 0.6664, 0.058], ["Si", 0.8328, 0.9999, 0.0581], ["Si", 0.666, 0.1668, 0.0576], ["Si", 0.8331, 0.5001, 0.0581], ["Si", 0.9993, 0.8335, 0.0577], ["Si", 0.9998, 0.3344, 0.0581], ["C", 0.1667, 0.5, 0.0727], ["C", 0.3333, 0.8333, 0.0727], ["C", 0.1667, 1.0, 0.0727], ["C", 0.3333, 0.3333, 0.0727], ["C", 0.5, 0.6667, 0.0727], ["C", 0.5, 0.1667, 0.0727], ["C", 0.6667, 0.5, 0.0727], ["C", 0.8333, 0.8333, 0.0727], ["C", 0.6667, 1.0, 0.0727], ["C", 0.8333, 0.3333, 0.0727], ["C", 0.0, 0.6667, 0.0727], ["C", 0.0, 0.1667, 0.0727], ["Si", 0.1667, 0.5, 0.1166], ["Si", 0.3333, 0.8333, 0.1166], ["Si", 0.1667, 1.0, 0.1166], ["Si", 0.3333, 0.3333, 0.1166], ["Si", 0.5, 0.6667, 0.1166], ["Si", 0.5, 0.1667, 0.1166], ["Si", 0.6667, 0.5, 0.1166], ["Si", 0.8333, 0.8333, 0.1166], ["Si", 0.6667, 1.0, 0.1166], ["Si", 0.8333, 0.3333, 0.1166], ["Si", 0.0, 0.6667, 0.1166], ["Si", 0.0, 0.1667, 0.1166], ["C", 0.1667, 0.6667, 0.1312], ["C", 0.3333, 0.0, 0.1312], ["C", 0.1667, 0.1667, 0.1312], ["C", 0.3333, 0.5, 0.1312], ["C", 0.5, 0.8333, 0.1312], ["C", 0.5, 0.3333, 0.1312], ["C", 0.6667, 0.6667, 0.1312], ["C", 0.8333, 0.0, 0.1312], ["C", 0.6667, 0.1667, 0.1312], ["C", 0.8333, 0.5, 0.1312], ["C", 0.0, 0.8333, 0.1312], ["C", 0.0, 0.3333, 0.1312], ["Si", 0.1667, 0.6667, 0.1749], ["Si", 0.3333, 0.0, 0.1749], ["Si", 0.1667, 0.1667, 0.1749], ["Si", 0.3333, 0.5, 0.1749], ["Si", 0.5, 0.8333, 0.1749], ["Si", 0.5, 0.3333, 0.1749], ["Si", 0.6667, 0.6667, 0.1749], ["Si", 0.8333, 0.0, 0.1749], ["Si", 0.6667, 0.1667, 0.1749], ["Si", 0.8333, 0.5, 0.1749], ["Si", 0.0, 0.8333, 0.1749], ["Si", 0.0, 0.3333, 0.1749], ["C", 1.0, 0.5, 0.1893], ["C", 0.1667, 0.8333, 0.1893], ["C", 0.0, 0.0, 0.1893], ["C", 0.1667, 0.3333, 0.1893], ["C", 0.3333, 0.6667, 0.1893], ["C", 0.3333, 0.1667, 0.1893], ["C", 0.5, 0.5, 0.1893], ["C", 0.6667, 0.8333, 0.1893], ["C", 0.5, 1.0, 0.1893], ["C", 0.6667, 0.3333, 0.1893], ["C", 0.8333, 0.6667, 0.1893], ["C", 0.8333, 0.1667, 0.1893], ["Si", 1.0, 0.5, 0.2331], ["Si", 0.1667, 0.8333, 0.2331], ["Si", 0.0, 0.0, 0.2331], ["Si", 0.1667, 0.3333, 0.2331], ["Si", 0.3333, 0.6667, 0.2331], ["Si", 0.3333, 0.1667, 0.2331], ["Si", 0.5, 0.5, 0.2331], ["Si", 0.6667, 0.8333, 0.2331], ["Si", 0.5, 1.0, 0.2331], ["Si", 0.6667, 0.3333, 0.2331], ["Si", 0.8333, 0.6667, 0.2331], ["Si", 0.8333, 0.1667, 0.2331], ["C", 0.1667, 0.6667, 0.2477], ["C", 0.3333, 0.0, 0.2477], ["C", 0.1667, 0.1667, 0.2477], ["C", 0.3333, 0.5, 0.2477], ["C", 0.5, 0.8333, 0.2477], ["C", 0.5, 0.3333, 0.2477], ["C", 0.6667, 0.6667, 0.2477], ["C", 0.8333, 0.0, 0.2477], ["C", 0.6667, 0.1667, 0.2477], ["C", 0.8333, 0.5, 0.2477], ["C", 0.0, 0.8333, 0.2477], ["C", 0.0, 0.3333, 0.2477], ["H", 0.1667, 0.6667, 0.2725], ["H", 0.3333, 0.0, 0.2725], ["H", 0.1667, 0.1667, 0.2725], ["H", 0.3333, 0.5, 0.2725], ["H", 0.5, 0.8333, 0.2725], ["H", 0.5, 0.3333, 0.2725], ["H", 0.6667, 0.6667, 0.2725], ["H", 0.8333, 0.0, 0.2725], ["H", 0.6667, 0.1667, 0.2725], ["H", 0.8333, 0.5, 0.2725], ["H", 0.0, 0.8333, 0.2725], ["H", 0.0, 0.3333, 0.2725], ["O", 0.555, 0.9871, 0.7744], ["Zr", 0.6193, 0.4329, 0.7676], ["O", 0.6612, 0.3229, 0.7289], ["O", 0.32, 0.67, 0.9608], ["Zr", 0.0053, 0.8745, 0.8095], ["O", 0.5834, 0.7861, 0.7376], ["Zr", 0.8238, 0.4795, 0.7038], ["Zr", 0.78, 0.4643, 0.9253], ["O", 0.842, 0.8543, 0.7857], ["O", 0.6808, 0.5721, 0.8034], ["O", 0.2307, 0.744, 0.7515], ["Zr", 0.5016, 0.496, 0.8338], ["O", 0.4907, 0.5073, 0.9607], ["O", 0.6172, 0.4925, 0.9123], ["O", 0.7932, 0.8005, 0.9075], ["O", 0.8363, 0.6643, 0.6732], ["Zr", 0.9654, 0.8402, 0.9343], ["Nb", 0.0122, 0.3014, 0.8056], ["Nb", 0.8828, 0.7936, 0.7117], ["Zr", 0.731, 0.8922, 0.8638], ["O", 0.9474, 0.6599, 0.7862], ["O", 0.3307, 0.3003, 0.8558], ["O", 0.8232, 0.6555, 0.9606], ["O", 0.9388, 0.9724, 0.8433], ["Zr", 0.1133, 0.1295, 0.8679], ["O", 0.1206, 0.2064, 0.8006], ["Zr", 0.8736, 0.2868, 0.8797], ["Zr", 0.4339, 0.1753, 0.8544], ["O", 0.3393, 0.5529, 0.8376], ["O", 0.6769, 0.9408, 0.8205], ["Nb", 0.2388, 0.4958, 0.8742], ["O", 0.2083, 0.0077, 0.8472], ["O", 0.1496, 0.2385, 0.7285], ["Zr", 0.7316, 0.9424, 0.7708], ["Nb", 0.1012, 0.6255, 0.7853], ["O", 0.1912, 0.6397, 0.8795], ["O", 0.8583, 0.1846, 0.6698], ["O", 0.8427, 0.458, 0.8757], ["O", 0.6301, 0.6848, 0.8563], ["O", 0.439, 0.178, 0.9023], ["O", 0.1169, 0.4463, 0.7766], ["O", 0.3386, 0.1871, 0.962], ["O", 0.417, 0.9337, 0.7194], ["O", 0.6006, 0.3799, 0.8465], ["Zr", 0.5234, 0.0297, 0.9136], ["O", 0.2272, 0.7905, 0.8079], ["O", 0.4275, 0.3614, 0.7922], ["O", 0.1545, 0.3154, 0.6728], ["O", 0.1694, 0.9948, 0.7788], ["O", 0.6613, 0.8418, 0.6726], ["Zr", 0.1811, 0.6892, 0.7049], ["O", 0.0024, 0.0176, 0.9612], ["O", 0.2744, 0.5499, 0.718], ["O", 0.9079, 0.1071, 0.8924], ["O", 0.1776, 0.8252, 0.6716], ["O", 0.6691, 0.3284, 0.671], ["O", 0.7299, 0.0596, 0.7197], ["O", 0.0485, 0.8098, 0.72], ["Zr", 0.1379, 0.8187, 0.8747], ["O", 0.9789, 0.9898, 0.674], ["Zr", 0.2585, 0.2109, 0.7666], ["O", 0.8893, 0.9572, 0.7307], ["O", 0.6636, 0.3495, 0.9618], ["O", 0.3061, 0.872, 0.9066], ["O", 0.5333, 0.0259, 0.6702], ["O", 0.9958, 0.6807, 0.9112], ["Zr", 0.3493, 0.9522, 0.7709], ["O", 0.727, 0.2398, 0.9134], ["O", 0.7136, 0.3441, 0.7933], ["O", 0.0062, 0.4924, 0.8211], ["O", 0.5742, 0.0921, 0.8606], ["O", 0.5863, 0.8733, 0.9], ["Zr", 0.0152, 0.2136, 0.9353], ["O", 0.994, 0.5327, 0.7289], ["O", 0.8571, 0.1626, 0.7799], ["O", 0.3848, 0.1335, 0.7443], ["O", 0.176, 0.341, 0.9636], ["O", 0.0855, 0.9543, 0.898], ["O", 0.7604, 0.6098, 0.7311], ["O", 0.5074, 0.0077, 0.9592], ["Zr", 0.4953, 0.1555, 0.7032], ["O", 0.4648, 0.4911, 0.673], ["O", 0.1949, 0.2374, 0.9091], ["O", 0.9936, 0.5127, 0.9604], ["Nb", 0.568, 0.8923, 0.706], ["O", 0.3475, 0.707, 0.6722], ["O", 0.1443, 0.8187, 0.9605], ["Zr", 0.6405, 0.1177, 0.8131], ["Zr", 0.401, 0.3258, 0.9276], ["O", 0.658, 0.8172, 0.9618], ["O", 0.0045, 0.5205, 0.6717], ["Zr", 0.9576, 0.1366, 0.7024], ["O", 0.0543, 0.4023, 0.9094], ["O", 0.8502, 0.1718, 0.9627], ["O", 0.0844, 0.3162, 0.8534], ["O", 0.8363, 0.2373, 0.8345], ["O", 0.3574, 0.173, 0.6738], ["O", 0.4419, 0.1018, 0.8091], ["O", 0.9652, 0.7231, 0.8444], ["Nb", 0.3172, 0.4177, 0.7057], ["Zr", 0.5915, 0.689, 0.9251], ["O", 0.3845, 0.5318, 0.9036], ["Zr", 0.1677, 0.6611, 0.9326], ["Zr", 0.8179, 0.5077, 0.8302], ["O", 0.4332, 0.3955, 0.7351]]}, "structure_after_r2scan": {"lattice_angstrom": [[9.228, 5.328, 0.0], [-9.228, 5.328, 0.0], [0.0, 0.0, 43.203]], "sites_fractional": [["Si", 0.004, 0.5042, 0.6342], ["Si", 0.1717, 0.8334, 0.6351], ["Si", 0.9986, 0.9974, 0.635], ["Si", 0.1656, 0.3318, 0.6344], ["Si", 0.3374, 0.6744, 0.6346], ["Si", 0.338, 0.1674, 0.6361], ["Si", 0.4961, 0.4994, 0.6352], ["Si", 0.6677, 0.8363, 0.6343], ["Si", 0.5075, 0.005, 0.6333], ["Si", 0.668, 0.3336, 0.6333], ["Si", 0.8352, 0.6668, 0.6346], ["Si", 0.8379, 0.1711, 0.6332], ["C", 0.1691, 0.6681, 0.6193], ["C", 0.337, 0.002, 0.6205], ["C", 0.1682, 0.1649, 0.6213], ["C", 0.3321, 0.5019, 0.6207], ["C", 0.5037, 0.8366, 0.6193], ["C", 0.5007, 0.3351, 0.6203], ["C", 0.6669, 0.6669, 0.6214], ["C", 0.8353, 0.0012, 0.6198], ["C", 0.6713, 0.1703, 0.6187], ["C", 0.8351, 0.5014, 0.62], ["C", 0.0023, 0.8336, 0.6209], ["C", 0.0035, 0.3374, 0.6195], ["Si", 0.1671, 0.6666, 0.576], ["Si", 0.3338, 0.0003, 0.5765], ["Si", 0.167, 0.1659, 0.5767], ["Si", 0.3326, 0.5003, 0.5765], ["Si", 0.5005, 0.8339, 0.5759], ["Si", 0.4997, 0.3334, 0.5764], ["Si", 0.6664, 0.6664, 0.5766], ["Si", 0.8335, 1.0, 0.5761], ["Si", 0.6675, 0.1672, 0.5756], ["Si", 0.8337, 0.5002, 0.5761], ["Si", 0.0005, 0.8334, 0.5765], ["Si", 0.001, 0.3346, 0.5759], ["C", 0.1667, 0.5, 0.5616], ["C", 0.3333, 0.8333, 0.5616], ["C", 0.1667, 1.0, 0.5616], ["C", 0.3333, 0.3333, 0.5616], ["C", 0.5, 0.6667, 0.5616], ["C", 0.5, 0.1667, 0.5616], ["C", 0.6667, 0.5, 0.5616], ["C", 0.8333, 0.8333, 0.5616], ["C", 0.6667, 1.0, 0.5616], ["C", 0.8333, 0.3333, 0.5616], ["C", 0.0, 0.6667, 0.5616], ["C", 0.0, 0.1667, 0.5616], ["Si", 0.1667, 0.5, 0.5178], ["Si", 0.3333, 0.8333, 0.5178], ["Si", 0.1667, 1.0, 0.5178], ["Si", 0.3333, 0.3333, 0.5178], ["Si", 0.5, 0.6667, 0.5178], ["Si", 0.5, 0.1667, 0.5178], ["Si", 0.6667, 0.5, 0.5178], ["Si", 0.8333, 0.8333, 0.5178], ["Si", 0.6667, 1.0, 0.5178], ["Si", 0.8333, 0.3333, 0.5178], ["Si", 0.0, 0.6667, 0.5178], ["Si", 0.0, 0.1667, 0.5178], ["C", 0.1667, 0.6667, 0.5032], ["C", 0.3333, 0.0, 0.5032], ["C", 0.1667, 0.1667, 0.5032], ["C", 0.3333, 0.5, 0.5032], ["C", 0.5, 0.8333, 0.5032], ["C", 0.5, 0.3333, 0.5032], ["C", 0.6667, 0.6667, 0.5032], ["C", 0.8333, 0.0, 0.5032], ["C", 0.6667, 0.1667, 0.5032], ["C", 0.8333, 0.5, 0.5032], ["C", 0.0, 0.8333, 0.5032], ["C", 0.0, 0.3333, 0.5032], ["Si", 0.1667, 0.6667, 0.4595], ["Si", 0.3333, 0.0, 0.4595], ["Si", 0.1667, 0.1667, 0.4595], ["Si", 0.3333, 0.5, 0.4595], ["Si", 0.5, 0.8333, 0.4595], ["Si", 0.5, 0.3333, 0.4595], ["Si", 0.6667, 0.6667, 0.4595], ["Si", 0.8333, 0.0, 0.4595], ["Si", 0.6667, 0.1667, 0.4595], ["Si", 0.8333, 0.5, 0.4595], ["Si", 0.0, 0.8333, 0.4595], ["Si", 0.0, 0.3333, 0.4595], ["C", 1.0, 0.5, 0.445], ["C", 0.1667, 0.8333, 0.445], ["C", 0.0, 0.0, 0.445], ["C", 0.1667, 0.3333, 0.445], ["C", 0.3333, 0.6667, 0.445], ["C", 0.3333, 0.1667, 0.445], ["C", 0.5, 0.5, 0.445], ["C", 0.6667, 0.8333, 0.445], ["C", 0.5, 1.0, 0.445], ["C", 0.6667, 0.3333, 0.445], ["C", 0.8333, 0.6667, 0.445], ["C", 0.8333, 0.1667, 0.445], ["Si", 1.0, 0.5, 0.4012], ["Si", 0.1667, 0.8333, 0.4012], ["Si", 0.0, 0.0, 0.4012], ["Si", 0.1667, 0.3333, 0.4012], ["Si", 0.3333, 0.6667, 0.4012], ["Si", 0.3333, 0.1667, 0.4012], ["Si", 0.5, 0.5, 0.4012], ["Si", 0.6667, 0.8333, 0.4012], ["Si", 0.5, 1.0, 0.4012], ["Si", 0.6667, 0.3333, 0.4012], ["Si", 0.8333, 0.6667, 0.4012], ["Si", 0.8333, 0.1667, 0.4012], ["C", 0.1667, 0.6667, 0.3866], ["C", 0.3333, 0.0, 0.3866], ["C", 0.1667, 0.1667, 0.3866], ["C", 0.3333, 0.5, 0.3866], ["C", 0.5, 0.8333, 0.3866], ["C", 0.5, 0.3333, 0.3866], ["C", 0.6667, 0.6667, 0.3866], ["C", 0.8333, 0.0, 0.3866], ["C", 0.6667, 0.1667, 0.3866], ["C", 0.8333, 0.5, 0.3866], ["C", 0.0, 0.8333, 0.3866], ["C", 0.0, 0.3333, 0.3866], ["H", 0.1667, 0.6667, 0.3618], ["H", 0.3333, 0.0, 0.3618], ["H", 0.1667, 0.1667, 0.3618], ["H", 0.3333, 0.5, 0.3618], ["H", 0.5, 0.8333, 0.3618], ["H", 0.5, 0.3333, 0.3618], ["H", 0.6667, 0.6667, 0.3618], ["H", 0.8333, 0.0, 0.3618], ["H", 0.6667, 0.1667, 0.3618], ["H", 0.8333, 0.5, 0.3618], ["H", 0.0, 0.8333, 0.3618], ["H", 0.0, 0.3333, 0.3618], ["Si", 0.9957, 0.4977, 0.9996], ["Si", 0.1628, 0.83, 0.9995], ["Si", 0.9977, 0.0003, 0.0007], ["Si", 0.1654, 0.3327, 0.0008], ["Si", 0.3312, 0.665, 0.0], ["Si", 0.3319, 0.1672, 0.9998], ["Si", 0.4963, 0.4971, 0.9994], ["Si", 0.6622, 0.8271, 0.9997], ["Si", 0.4993, 0.9984, 0.9983], ["Si", 0.6639, 0.3318, 0.0], ["Si", 0.8267, 0.6591, 0.0001], ["Si", 0.832, 0.1645, 0.0004], ["C", 0.164, 0.6647, 0.0142], ["C", 0.3312, 0.9981, 0.0129], ["C", 0.1647, 0.165, 0.0149], ["C", 0.332, 0.4994, 0.0144], ["C", 0.498, 0.832, 0.0139], ["C", 0.4978, 0.3322, 0.0146], ["C", 0.6633, 0.6623, 0.0146], ["C", 0.8295, 0.996, 0.0144], ["C", 0.6645, 0.1646, 0.0138], ["C", 0.8311, 0.4972, 0.0148], ["C", 0.996, 0.8308, 0.0135], ["C", 0.9983, 0.3331, 0.0145], ["Si", 0.1661, 0.6662, 0.058], ["Si", 0.3331, 0.9996, 0.0575], ["Si", 0.1663, 0.1663, 0.0583], ["Si", 0.3333, 0.5, 0.0581], ["Si", 0.4997, 0.8332, 0.0578], ["Si", 0.4997, 0.3334, 0.0581], ["Si", 0.6659, 0.6655, 0.0581], ["Si", 0.8324, 0.999, 0.0581], ["Si", 0.6661, 0.1661, 0.0578], ["Si", 0.833, 0.4994, 0.0583], ["Si", 0.9991, 0.8328, 0.0579], ["Si", 0.9997, 0.3337, 0.0581], ["C", 0.1667, 0.5, 0.0727], ["C", 0.3333, 0.8333, 0.0727], ["C", 0.1667, 1.0, 0.0727], ["C", 0.3333, 0.3333, 0.0727], ["C", 0.5, 0.6667, 0.0727], ["C", 0.5, 0.1667, 0.0727], ["C", 0.6667, 0.5, 0.0727], ["C", 0.8333, 0.8333, 0.0727], ["C", 0.6667, 1.0, 0.0727], ["C", 0.8333, 0.3333, 0.0727], ["C", 0.0, 0.6667, 0.0727], ["C", 0.0, 0.1667, 0.0727], ["Si", 0.1667, 0.5, 0.1166], ["Si", 0.3333, 0.8333, 0.1166], ["Si", 0.1667, 1.0, 0.1166], ["Si", 0.3333, 0.3333, 0.1166], ["Si", 0.5, 0.6667, 0.1166], ["Si", 0.5, 0.1667, 0.1166], ["Si", 0.6667, 0.5, 0.1166], ["Si", 0.8333, 0.8333, 0.1166], ["Si", 0.6667, 1.0, 0.1166], ["Si", 0.8333, 0.3333, 0.1166], ["Si", 0.0, 0.6667, 0.1166], ["Si", 0.0, 0.1667, 0.1166], ["C", 0.1667, 0.6667, 0.1312], ["C", 0.3333, 0.0, 0.1312], ["C", 0.1667, 0.1667, 0.1312], ["C", 0.3333, 0.5, 0.1312], ["C", 0.5, 0.8333, 0.1312], ["C", 0.5, 0.3333, 0.1312], ["C", 0.6667, 0.6667, 0.1312], ["C", 0.8333, 0.0, 0.1312], ["C", 0.6667, 0.1667, 0.1312], ["C", 0.8333, 0.5, 0.1312], ["C", 0.0, 0.8333, 0.1312], ["C", 0.0, 0.3333, 0.1312], ["Si", 0.1667, 0.6667, 0.1749], ["Si", 0.3333, 0.0, 0.1749], ["Si", 0.1667, 0.1667, 0.1749], ["Si", 0.3333, 0.5, 0.1749], ["Si", 0.5, 0.8333, 0.1749], ["Si", 0.5, 0.3333, 0.1749], ["Si", 0.6667, 0.6667, 0.1749], ["Si", 0.8333, 0.0, 0.1749], ["Si", 0.6667, 0.1667, 0.1749], ["Si", 0.8333, 0.5, 0.1749], ["Si", 0.0, 0.8333, 0.1749], ["Si", 0.0, 0.3333, 0.1749], ["C", 1.0, 0.5, 0.1893], ["C", 0.1667, 0.8333, 0.1893], ["C", 0.0, 0.0, 0.1893], ["C", 0.1667, 0.3333, 0.1893], ["C", 0.3333, 0.6667, 0.1893], ["C", 0.3333, 0.1667, 0.1893], ["C", 0.5, 0.5, 0.1893], ["C", 0.6667, 0.8333, 0.1893], ["C", 0.5, 1.0, 0.1893], ["C", 0.6667, 0.3333, 0.1893], ["C", 0.8333, 0.6667, 0.1893], ["C", 0.8333, 0.1667, 0.1893], ["Si", 1.0, 0.5, 0.2331], ["Si", 0.1667, 0.8333, 0.2331], ["Si", 0.0, 0.0, 0.2331], ["Si", 0.1667, 0.3333, 0.2331], ["Si", 0.3333, 0.6667, 0.2331], ["Si", 0.3333, 0.1667, 0.2331], ["Si", 0.5, 0.5, 0.2331], ["Si", 0.6667, 0.8333, 0.2331], ["Si", 0.5, 1.0, 0.2331], ["Si", 0.6667, 0.3333, 0.2331], ["Si", 0.8333, 0.6667, 0.2331], ["Si", 0.8333, 0.1667, 0.2331], ["C", 0.1667, 0.6667, 0.2477], ["C", 0.3333, 0.0, 0.2477], ["C", 0.1667, 0.1667, 0.2477], ["C", 0.3333, 0.5, 0.2477], ["C", 0.5, 0.8333, 0.2477], ["C", 0.5, 0.3333, 0.2477], ["C", 0.6667, 0.6667, 0.2477], ["C", 0.8333, 0.0, 0.2477], ["C", 0.6667, 0.1667, 0.2477], ["C", 0.8333, 0.5, 0.2477], ["C", 0.0, 0.8333, 0.2477], ["C", 0.0, 0.3333, 0.2477], ["H", 0.1667, 0.6667, 0.2725], ["H", 0.3333, 0.0, 0.2725], ["H", 0.1667, 0.1667, 0.2725], ["H", 0.3333, 0.5, 0.2725], ["H", 0.5, 0.8333, 0.2725], ["H", 0.5, 0.3333, 0.2725], ["H", 0.6667, 0.6667, 0.2725], ["H", 0.8333, 0.0, 0.2725], ["H", 0.6667, 0.1667, 0.2725], ["H", 0.8333, 0.5, 0.2725], ["H", 0.0, 0.8333, 0.2725], ["H", 0.0, 0.3333, 0.2725], ["O", 0.5503, 0.9575, 0.7761], ["Zr", 0.6217, 0.427, 0.7683], ["O", 0.6658, 0.3188, 0.7289], ["O", 0.3212, 0.6636, 0.9617], ["Zr", 0.0066, 0.8394, 0.8074], ["O", 0.5934, 0.7803, 0.7364], ["Zr", 0.8219, 0.4757, 0.7036], ["Zr", 0.7817, 0.4467, 0.9254], ["O", 0.8448, 0.836, 0.7843], ["O", 0.6784, 0.5527, 0.8069], ["O", 0.2394, 0.7307, 0.7492], ["Zr", 0.4973, 0.4717, 0.8357], ["O", 0.4901, 0.4963, 0.9612], ["O", 0.6167, 0.473, 0.9132], ["O", 0.7907, 0.7827, 0.9085], ["O", 0.8373, 0.661, 0.6734], ["Zr", 0.9642, 0.8269, 0.935], ["Nb", 0.0134, 0.295, 0.8057], ["Nb", 0.8806, 0.7904, 0.7118], ["Zr", 0.732, 0.8689, 0.8647], ["O", 0.9202, 0.6207, 0.7842], ["O", 0.3258, 0.268, 0.8554], ["O", 0.8214, 0.6495, 0.9616], ["O", 0.9378, 0.9377, 0.8426], ["Zr", 0.1061, 0.1032, 0.866], ["O", 0.1252, 0.2038, 0.8012], ["Zr", 0.8475, 0.2477, 0.8792], ["Zr", 0.4321, 0.1508, 0.8554], ["O", 0.3243, 0.515, 0.842], ["O", 0.6883, 0.9327, 0.8227], ["Nb", 0.2232, 0.4565, 0.8785], ["O", 0.2074, 0.9796, 0.848], ["O", 0.1551, 0.2306, 0.7279], ["Zr", 0.7366, 0.9286, 0.771], ["Nb", 0.0804, 0.5965, 0.777], ["O", 0.1893, 0.6113, 0.8847], ["O", 0.8568, 0.1807, 0.6706], ["O", 0.8435, 0.436, 0.8768], ["O", 0.6163, 0.6595, 0.8596], ["O", 0.4345, 0.1579, 0.903], ["O", 0.1085, 0.424, 0.7728], ["O", 0.3347, 0.1812, 0.9622], ["O", 0.4247, 0.9335, 0.7204], ["O", 0.5973, 0.3558, 0.8481], ["Zr", 0.521, 0.0105, 0.915], ["O", 0.1893, 0.7754, 0.8014], ["O", 0.4285, 0.3478, 0.7929], ["O", 0.1551, 0.3117, 0.6728], ["O", 0.1703, 0.9906, 0.7793], ["O", 0.6655, 0.8426, 0.6726], ["Zr", 0.1863, 0.6822, 0.7031], ["O", 0.9988, 0.0042, 0.9616], ["O", 0.2765, 0.539, 0.7174], ["O", 0.8946, 0.0757, 0.8914], ["O", 0.1782, 0.8229, 0.6723], ["O", 0.6679, 0.3286, 0.6714], ["O", 0.7341, 0.058, 0.7211], ["O", 0.0445, 0.8041, 0.7213], ["Zr", 0.1291, 0.7947, 0.8749], ["O", 0.9804, 0.9864, 0.674], ["Zr", 0.2583, 0.2022, 0.7668], ["O", 0.8955, 0.9583, 0.7309], ["O", 0.6664, 0.3412, 0.9626], ["O", 0.3018, 0.8567, 0.9067], ["O", 0.5315, 0.0225, 0.6709], ["O", 0.9921, 0.666, 0.9123], ["Zr", 0.3475, 0.9379, 0.7708], ["O", 0.7166, 0.2194, 0.9153], ["O", 0.6992, 0.3211, 0.7922], ["O", 0.0226, 0.4909, 0.8175], ["O", 0.5942, 0.0861, 0.8622], ["O", 0.5837, 0.856, 0.9013], ["Zr", 0.0062, 0.1906, 0.935], ["O", 0.9952, 0.5313, 0.7311], ["O", 0.8518, 0.1466, 0.7824], ["O", 0.3902, 0.1263, 0.7456], ["O", 0.1647, 0.3266, 0.9631], ["O", 0.0823, 0.9392, 0.8981], ["O", 0.7593, 0.6031, 0.7303], ["O", 0.5026, 0.9966, 0.9603], ["Zr", 0.495, 0.1527, 0.7035], ["O", 0.4696, 0.4898, 0.673], ["O", 0.1899, 0.2339, 0.9061], ["O", 0.9936, 0.5063, 0.961], ["Nb", 0.5758, 0.8933, 0.7063], ["O", 0.3469, 0.7013, 0.6721], ["O", 0.1444, 0.8137, 0.9612], ["Zr", 0.6422, 0.0996, 0.8129], ["Zr", 0.4, 0.3135, 0.9267], ["O", 0.6531, 0.8062, 0.9622], ["O", 0.0053, 0.5161, 0.6727], ["Zr", 0.9636, 0.1344, 0.7018], ["O", 0.0285, 0.3632, 0.9088], ["O", 0.8491, 0.1633, 0.9631], ["O", 0.0657, 0.2859, 0.8531], ["O", 0.8329, 0.2584, 0.8324], ["O", 0.3562, 0.1724, 0.6745], ["O", 0.4394, 0.0705, 0.8111], ["O", 0.9619, 0.6925, 0.8443], ["Nb", 0.3221, 0.4088, 0.7051], ["Zr", 0.5888, 0.6734, 0.9259], ["O", 0.3816, 0.5067, 0.9062], ["Zr", 0.1702, 0.6568, 0.9341], ["Zr", 0.8166, 0.4747, 0.8301], ["O", 0.4367, 0.3893, 0.7355]]}, "definitions": "The barrier for holes is the channel's valence edge less the insulator's, and that for electrons is the insulator's conduction edge less the channel's. By our own rule, the glass's valence edge passes over one filled level for every 20 anions, which in oxides usually puts it 0.2 to 0.7 eV under the highest, and with nitrogen can put it further. Its conduction edge passes over up to as many empty levels that are spread over fewer than ten atoms.", "run_times": ["r²SCAN and HSE06 on the channel's crystal (8 atoms): 8 s on 16 vCPUs (Intel Xeon).", "melt, quench and vibrations of the glass with PET-MAD, 6 runs (93 atoms): 754 to 887 s each on 4 vCPUs (Intel Xeon).", "r²SCAN relaxation of the glass in the DFT code, 6 runs (93 atoms): 118 to 529 s each on 16 vCPUs (AMD EPYC, Intel Xeon).", "levels of the glass in the DFT code, once with HSE06 and twice with dielectric-dependent PBE0, 6 runs (93 atoms): 171 to 803 s each on 16 vCPUs (AMD EPYC, Intel Xeon).", "melt and quench of the insulator on the channel with PET-MAD, 10 runs (273 atoms): 544 to 1,616 s each on 16 vCPUs (AMD EPYC, Intel Xeon).", "r²SCAN relaxation of the stack in the DFT code, 10 runs (369 atoms): 188 to 646 s each on 16 vCPUs (AMD EPYC, Intel Xeon)."]}